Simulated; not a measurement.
{"formula": "LuVO4", "space_group": "I4_1/amd", "property": "point defect", "of": {"defect": "Mo on V's site"}, "method": {"name": "r²SCAN supercell at one k-point, searched from several starting structures in PBEsol, relaxed in VASP, given its energies by single points in our DFT code, corrected for its size, and set against HSE06's band edges", "program": "VASP 6.6.1 for the supercells' structures, with our DFT code for their energies, our DFT code for the band edges and the permittivity, and pydefect 0.10.1 for the correction", "known_error": "Twenty donors' levels were 0.15 eV from measured ones on average, but the seven deeper than 0.1 eV were 0.4 off and the worst 1.4; formation energies were 0.5 eV off for Schottky and Frenkel pairs, nearly all in halides, and a like calculation of neutral oxygen vacancies was 0.8 eV off. All those tests but the oxygen vacancies' had VASP's energies for the supercells, and not our DFT code's. The cells weren't relaxed again in our DFT code, which would usually change the energies only slightly. A capture's relaxation and emission peak are more sensitive to that."}, "notes": ["Charges from +1 to −1 were calculated, in a supercell of 72 atoms whose images lie 9.9 Å apart. There, at one mean-value k-point, away from Γ, VASP relaxed seven defect structures with PBEsol, and then, with r²SCAN, the best at each charge that the defect held. A relaxation stops, often at its first step in the second functional, once it is predicted to gain under 4 meV more in the first or 8 meV in the second, and that gain is counted. One that runs out of steps may have up to 50 meV left. The size correction (after Kumagai and Oba) uses a static permittivity of 9.4 to 16.0 by axis.", "Only the nearest neighbours are listed, so longer bonds may be left out. In such a compound of V, HSE06's gap may be too wide as well as too narrow, and the levels' depths err with it. The edges' error also passes into the formation energies of charged states, and of those with a shallow or localised carrier.", "The remaining notes are on the crystal's structure and ground state.", "In our tests on thirteen oxides of pentavalent V, the gap in r²SCAN was from 13% narrower than the measured one to 30% wider, and more often wider."], "caution": "Some of these results are doubtful; see the notes after them.", "structure": {"origin_choice": 2, "cell": {"a": 7.016, "c": 6.215}, "sites": [["Lu", "4a", 0, 0.75, 0.125], ["V", "4b", 0, 0.25, 0.375], ["O", "16h", 0, 0.0631, 0.1996]], "relaxed_in": "r²SCAN", "starting_structure": "a measured one from the Crystallography Open Database"}, "values": {"host_band_gap_eV": 4.48, "stable_charges": [1, 0], "further_charges_may_be_stable": true, "transition_levels": [{"charges": "+1/0", "above_valence_band_eV": 3.59, "below_conduction_band_eV": 0.89, "kind": "electron localised at the defect"}], "formation_energy_with_fermi_level_at_valence_band_top_eV": {"+1": -3.08, "0": 0.51}, "formation_energy_with_fermi_level_in_mid_gap_eV": -0.84, "growth_for_these_energies": {"favours_the_defect": "most", "chemical_potentials_from_elements_at_0_K_eV": {"Mo": -1.49, "V": -3.58}, "in_equilibrium_with": ["solid MoO₂ from the Materials Project", "solid Lu₂MoO₆ from the Materials Project"]}, "unpaired_electrons": {"+1": 0, "0": 1}, "capture_of_a_carrier": {"charge_before": 0, "captures": "hole", "zero_phonon_line_eV": 3.59, "relaxation_energy_eV": 1.04, "mean_phonon_energy_meV": 77, "huang_rhys_factor": 13.5, "classical_barrier_to_nonradiative_capture_eV": 1.58, "emission_peak_if_radiative_eV": 2.56, "emission_width_at_300_K_eV": 0.7}}, "ground_state": {"method": "r²SCAN", "program": "our DFT code", "energy_above_hull_meV_per_atom": 0, "magnetic_order": "none"}, "notes_on_the_results": {"notes": ["Aligned by the mean electrostatic potential, HSE06's valence-band top lies 0.68 eV below r²SCAN's, and its conduction-band bottom 0.51 eV above r²SCAN's, whose gap is 3.28 eV with the supercell's settings. Unless it is said below, a deep level stays put while those edges move, so its depth changes by that edge's shift.", "The formation energies and levels are from single points in our DFT code with r²SCAN, at the same k-point, on the structures that VASP relaxed: the perfect cell's and the defect's at a charge of +1, and also as the trapped electron distorts it. The elements' energies are our DFT code's too, as the chemical potentials are. The structures, the spins, the orbitals that decide which states count and the relaxation that follows a capture are VASP's. So are r²SCAN's own gap and band edges above, and the energy by which the perfect crystal traps a carrier, which therefore compares only roughly with the energies here.", "At the level (+1/0) the electron is localised on a single Mo (one with 4 O neighbours). Its energy is taken from the orbital that it fills, in the distorted cell with that orbital empty, since r²SCAN would spread it out, and moves with the conduction-band bottom from r²SCAN to HSE06. It isn't known whether the defect can turn negative, since no starting structure put a second electron into the first one's distortion.", "At a charge of +1, it has 4 O at 1.75 Å, where V had 4 O at 1.71 Å. At a charge of 0 the defect has the localised electron. 68% of its orbital is on one Mo, with 26% in all on four O nearby. The Mo's 4 bonds to O, of 1.75 Å, lengthen by 0.06 Å.", "At a charge of 0 the defect can capture a hole from the valence-band top, which frees 3.59 eV. The atoms then move, by 2.5 amu^½ Å in mass-weighted distance, and give 1.04 eV to phonons, so the emission peaks at 2.56 eV. Of that relaxation, 0.32 eV is the correction for the cell's size, mostly for the ions' polarisation beyond it. The motion and its forces are only those within the cell. By the forces that set off that motion, the phonons' mean energy is 77 meV, and so the Huang–Rhys factor is 13. That makes the band 0.66 eV wide at half its height in the cold, and 0.70 eV at 300 K. The two states' parabolas cross 1.6 eV up, which is the classical barrier to capture without light. Any error in HSE06's gap passes into these energies. Stiff modes rule the phonons' mean energy, so the Huang–Rhys factor is a lower bound. The hole is taken from its band's edge, though by this method it first traps itself in this crystal, by perhaps 0.29 eV, which would lower the zero-phonon line by as much. In our tests in GaN, this method's emission peaks were 0.15 to 0.9 eV too low.", "Where Mo has a partly filled d or f shell, its levels are less sure, since r²SCAN misplaces such a shell. At a charge of −1 the extra electrons spread widely from each of the search's usual starting structures that settled in PBEsol, whose conduction band lies too low. So three distorted starting structures were relaxed again at a k-point where that band lies 0.26 eV higher. None gave a settled structure with those electrons localised in the gap. A DX centre isn't ruled out.", "By this method an electron also traps itself in the perfect crystal, by 0.24 eV, so no more than the rest of its depth binds it to the defect.", "O₂ is taken as no richer than at 1000 K and 1 bar, and all else is at 0 K. With the Fermi level less than 3.08 eV above the valence-band top its energy is below zero, so it would form until it had pushed the Fermi level back."]}, "run_times": {"this_property": ["Our DFT code, r²SCAN single point, 4 runs: from 7 s (12 atoms, 4×4×4 k-mesh) to 51 s (72 atoms, 1 k-point, charged cell) on 4 vCPUs, summing to 2.2 min.", "Our DFT code, HSE06 single point (12 atoms, 32 k-points): 12 s on 16 vCPUs (AMD EPYC).", "Our DFT code, r²SCAN single point with band energies, 2 runs (12 atoms, 5×5×5 k-mesh): 6 s (bands at 4 k-points) and 16 s (bands at 16 k-points) on 4 vCPUs.", "Our DFT code, r²SCAN DFPT Γ-point phonons, permittivity and Born charges with their ground state (12 atoms, 4×4×4 k-mesh, further k-points of its own for the field's response): 11 s on 16 vCPUs (AMD EPYC).", "pydefect, finite-size charge corrections, 11 runs: 2 to 4 s each on 4 vCPUs, summing to 27 s.", "Its runs, timed or not, include those on the perfect crystal, and any on an element, but not those behind its hull of competing phases."]}}